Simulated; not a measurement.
{"formula": "MgHgTe2", "space_group": "I-42d", "property": "point defect", "of": {"defect": "Gd on Hg's site"}, "method": {"name": "r²SCAN+rVV10 supercell at one k-point, searched from several starting structures in PBEsol, corrected for its size, and set against HSE06's band edges, with the 4f electrons of Gd held in the core, as many as Gd³⁺ has, but put in the valence for a final correction to the energy", "program": "VASP 6.6.1, with our DFT code for the band edges and the permittivity, and pydefect 0.10.1 for the correction", "known_error": "This sort of defect wasn't checked systematically, but donors' levels deeper than 0.1 eV were 0.4 eV from measured ones on average, and anion vacancies' 0.6 eV; any level at which the 4f shell of Gd gains or loses an electron is missing, and so is any charge that needs one; formation energies were 0.5 eV off for Schottky and Frenkel pairs, nearly all in halides, and a like calculation of neutral oxygen vacancies was 0.8 eV off. The correction for Gd's 4f electrons hasn't been checked against measurement."}, "notes": ["Charges from +1 to −1 were calculated, in a supercell of 48 atoms whose images lie 12.1 Å apart. There, at one mean-value k-point, away from Γ, VASP relaxed eleven defect structures with PBEsol, and then, with r²SCAN+rVV10, the best at each charge that the defect held. A relaxation stops, often at its first step in the second functional, once it is predicted to gain under 4 meV more in the first or 8 meV in the second, and that gain is counted. One that runs out of steps may have up to 50 meV left. The size correction (after Kumagai and Oba) uses a static permittivity of 12.3 to 13.8 by axis.", "The remaining notes are on the crystal's structure and ground state.", "The gap in r²SCAN+rVV10 is typically 20 to 30% too narrow, by our tests.", "With spin–orbit coupling a gap in r²SCAN+rVV10 is usually too narrow, so it needn't be nearer the real one than the gap without."], "caution": "Some of these results are doubtful; see the notes after them.", "structure": {"cell": {"a": 6.464, "c": 13.029}, "sites": [["Mg", "4a", 0, 0, 0], ["Hg", "4b", 0, 0, 0.5], ["Te", "8d", 0.2431, 0.25, 0.125]], "relaxed_in": "r²SCAN+rVV10", "starting_structure": "a calculated one from the Alexandria database"}, "values": {"host_band_gap_eV": 1.63, "stable_charges": [1, -1], "further_charges_may_be_stable": true, "transition_levels": [{"charges": "+1/-1", "above_valence_band_eV": 1.58, "below_conduction_band_eV": 0.05}], "formation_energy_with_fermi_level_at_valence_band_top_eV": {"+1": 0.3, "-1": 3.46}, "formation_energy_with_fermi_level_in_mid_gap_eV": 1.12, "growth_for_these_energies": {"favours_the_defect": "most", "chemical_potentials_from_elements_at_0_K_eV": {"Gd": -3.64, "Hg": 0.0}, "in_equilibrium_with": ["the phases into which the crystal would decompose, in its place", "elemental Hg", "solid HgTe from the Materials Project", "solid Gd₂Te₃ from the Materials Project"]}}, "ground_state": {"method": "r²SCAN+rVV10", "program": "our DFT code", "energy_above_hull_meV_per_atom": 15, "magnetic_order": "none"}, "notes_on_the_results": {"notes": ["Aligned by the mean electrostatic potential, HSE06's valence-band top lies 0.24 eV below r²SCAN+rVV10's, and its conduction-band bottom 0.14 eV above r²SCAN+rVV10's, whose gap is 1.25 eV with the supercell's settings. These values leave out spin–orbit coupling, which narrows the ground state's gap by 0.24 eV. Unless it is said below, a deep level stays put while those edges move, so its depth changes by that edge's shift.", "The level (+1/−1) takes more than one electron at once, but there the charge 0 lies 0.04 eV higher by a hydrogen-like estimate, so near that a negative U isn't shown.", "At a charge of +1, it has 4 Te at 2.96 Å, where Hg had 4 Te at 2.83 Å. At a charge of −1, it has 5 Te at 2.97 to 3.35 Å, where Hg had 4 Te at 2.83 Å, and lies 1.0 Å off the site, and one Hg atom has moved 1.7 Å off its site.", "These energies put the crystal 15 meV per atom above its competing phases of other formulas, which is within the functional's error, so it is taken as level with them, which narrows the chemical potentials' range or fixes them.", "The 4f electrons of Gd are held in the core, so any band edge, level or trapping that they would bring is left out. But the competing phases have those electrons in the valence. So VASP repeated the finished supercell that way at charges of +1 and −1, with the atoms held and seven more unpaired electrons, and likewise the ferromagnetic metal. That moved the formation energy by +0.18 eV at +1 and +0.15 eV at −1, which the energies and levels here include. Each charge's spin and structure were chosen with the 4f electrons still in the core. At a charge of −1 the extra electrons spread widely from each of the search's usual starting structures that settled in PBEsol, whose conduction band lies too low. So four distorted starting structures were relaxed again at a k-point where that band lies 0.15 eV higher. The lowest structure that kept those electrons localised was relaxed in r²SCAN+rVV10 at the usual k-point, and kept them there too.", "The level (+1/−1) lies so near the conduction-band bottom that the charge −1 may not be stable. This Gd has its usual valence at a charge of +1, so at −1 the last electrons may be trapped on the host's atoms beside it. Only the nearest neighbours are listed, so longer bonds may be left out.", "Another form of this crystal is 3 meV per atom lower, so this one may be unstable to a distortion that this supercell can't hold."]}, "run_times": {"this_property": ["Our DFT code, r²SCAN single point, 2 runs (8 atoms): 9 s (32 k-points) and 13 s (147 k-points) on 4 vCPUs (AMD EPYC).", "Our DFT code, r²SCAN single point with band energies, 3 runs (8 atoms): from 9 s (32 k-points, bands at 3 k-points) to 14 s (75 k-points, bands at 4 k-points) on 4 vCPUs (AMD EPYC), summing to 36 s.", "Our DFT code, HSE06 single point (8 atoms, 75 k-points): 50 s on 16 vCPUs (AMD EPYC).", "Our DFT code, r²SCAN DFPT Γ-point phonons, permittivity and Born charges with their ground state (8 atoms, 75 k-points, further k-points of its own for the field's response): 32 s on 16 vCPUs (AMD EPYC).", "pydefect, finite-size charge corrections, 16 runs: 2 to 3 s each on 4 vCPUs, summing to 38 s.", "Its runs, timed or not, include those on the perfect crystal, and any on an element, but not those behind its hull of competing phases."]}}